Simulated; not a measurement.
{"formula": "Ru5Rh3", "space_group": "Pmm2", "property": "relaxed structure and formation energy", "method": {"name": "r²SCAN", "program": "dft", "known_error": "On alloys and other crystals with few anions or none in our tests, it missed measured formation enthalpies by 0.05 eV per atom and volumes by 1.5% on average. Its competing phases and elements may have used any of our builds. Put on one zero, their energies agreed within 0.13 meV per atom in nine of ten, but about one magnetic run in fifty ended in another state."}, "notes": ["A learned potential took the relaxation's first steps, and DFT finished it. No distortion of lower symmetry was looked for, except any that an order of spins or orbitals brings, so the crystal may be unstable against one.", "The hull is built from a list of measured and predicted phases of these elements, in the same method. Most of those were relaxed by a learned potential and then loosely by DFT, which in a few left the potential's cell as it was.", "In our tests the cohesive energies of 22 transition metals missed by 0.4 eV per atom on average, and a compound carries its elements' errors in proportion.", "The states at the Fermi level are averaged over about 0.1 eV.", "A label such as Ru1 counts that element's sites, in the structure's order.", "The formation energy is relative to hcp Ru and fcc Rh.", "Our list of phases has no other structure of this formula, so none was compared."], "values": {"formation_energy_eV_per_atom": 0.003, "energy_above_hull_meV_per_atom": 11, "cohesive_energy_eV_per_atom": 5.97, "band_gap_eV": 0.0, "states_at_fermi_level_per_eV_per_atom": 0.93, "unenhanced_sommerfeld_coefficient_mJ_per_K2_per_mol_of_atoms": 2.18, "density_g_per_cm3": 12.45, "volume_Å3_per_atom": 13.57, "magnetic_order": "none", "dimensions_of_bonding": 3, "is_polar": true, "nearest_neighbours_Å": {"Ru–Ru": 2.63, "Ru–Rh": 2.65, "Rh–Rh": 2.66}, "neighbours": {"Ru1": "6 Ru (2 at 2.64, 2 at 2.69 and 2 at 2.71 Å) and 6 Rh (4 at 2.65 and 2 at 2.73 Å) [anticuboctahedron]", "Ru2": "8 Ru (4 at 2.65, 2 at 2.68 and 2 at 2.71 Å) and 4 Rh (2 at 2.65 and 2 at 2.74 Å) [anticuboctahedron]", "Ru3 and Ru5": "10 Ru at 2.63 to 2.71 Å and 2 Rh at 2.71 Å [anticuboctahedron]", "Ru4": "12 Ru at 2.63 to 2.71 Å [anticuboctahedron]", "Rh1": "4 Ru (2 at 2.65 and 2 at 2.71 Å) and 8 Rh (4 at 2.66, 2 at 2.71 and 2 at 2.75 Å) [anticuboctahedron]", "Rh2": "8 Rh (6 at 2.66 and 2 at 2.71 Å) and 4 Ru (2 at 2.73 and 2 at 2.74 Å) [anticuboctahedron]", "Rh3": "6 Ru (4 at 2.65 and 2 at 2.71 Å) and 6 Rh (2 at 2.66, 2 at 2.71 and 2 at 2.75 Å) [anticuboctahedron]"}, "lowest_mixture_of_other_formulas": [{"formula": "Ru2Rh", "space_group": "Cmcm", "share_of_atoms": 0.75, "formation_energy_eV_per_atom": -0.008, "structure_is_from": "Alexandria"}, {"formula": "RuRh", "space_group": "P-3m1", "share_of_atoms": 0.25, "formation_energy_eV_per_atom": -0.008, "structure_is_from": "Alexandria"}], "energy_above_that_mixture_meV_per_atom": 11}, "structure": {"cell": {"a": 2.705, "b": 4.276, "c": 9.386}, "sites": [["Ru", "1a", 0, 0, 0], ["Ru", "1a", 0, 0, 0.494], ["Ru", "1b", 0, 0.5, 0.1653], ["Ru", "1c", 0.5, 0, 0.2479], ["Ru", "1d", 0.5, 0.5, 0.4104], ["Rh", "1b", 0, 0.5, 0.6611], ["Rh", "1c", 0.5, 0, 0.7475], ["Rh", "1d", 0.5, 0.5, 0.9156]], "relaxed_in": "r²SCAN", "before_relaxation": {"source": "a calculated one from the Alexandria database", "space_group": "Pmm2", "cell": {"a": 2.736, "b": 4.313, "c": 9.489}, "sites": [["Ru", "1a", 0, 0, 0], ["Ru", "1a", 0, 0, 0.4937], ["Ru", "1b", 0, 0.5, 0.1658], ["Ru", "1c", 0.5, 0, 0.2473], ["Ru", "1d", 0.5, 0.5, 0.4108], ["Rh", "1b", 0, 0.5, 0.6608], ["Rh", "1c", 0.5, 0, 0.7473], ["Rh", "1d", 0.5, 0.5, 0.9156]]}}, "notes_on_the_results": {"notes": ["The relaxed crystal is itself among the listed phases, one from Alexandria.", "No lower state came from starting with parallel or opposed spins."]}, "run_times": {"relaxation_and_ground_state": ["The learned potential PET-MAD, first guess at the structure, which DFT may not use (8 atoms): 12 s on 4 vCPUs (AMD EPYC).", "r²SCAN single point, 20 runs: from 9 s (8 atoms, 300 k-points, light settings) to 45 s (16 atoms, 150 k-points, spin-polarised, light settings) on 4 vCPUs, summing to 7.9 min.", "r²SCAN single point, 3 runs (16 atoms, spin-polarised, light settings): from 20 s (140 k-points) to 24 s (162 k-points) on 16 vCPUs (AMD EPYC), summing to 64 s.", "r²SCAN relaxation, 2 runs (8 atoms): 20 s (360 k-points, 5 steps) and 30 s (784 k-points, 4 steps) on 4 vCPUs.", "r²SCAN single point with band energies (8 atoms, 396 k-points, bands at 342 k-points): 32 s on 4 vCPUs (AMD EPYC).", "Together these used 55 vCPU-minutes."]}}